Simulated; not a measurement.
{"formula": "Ni3VTe4", "space_group": "P-43m", "property": "electric field gradients and quadrupole couplings", "method": {"name": "r²SCAN", "program": "our DFT code", "known_error": "In our tests on 74 crystals, none a known magnet or with a U, 83 quadrupole couplings lay typically 10% from the measured ones, but small ones can be far off, and in four salts with nearly degenerate d orbitals Fe's Mössbauer splittings were mostly 1.6 to 3 times too large."}, "notes": ["The gradients are for atoms at rest. Vzz is the tensor's principal value of largest size. A coupling is the size of eQVzz/h, for the isotope's tabulated quadrupole moment Q (Stone, IAEA, INDC(NDS)-0833, 2021).", "Spin–orbit coupling is left out, which can move the gradients at and beside Te. In our tests it moved some heavy elements' by next to nothing, and Bi's in Bi₂Se₃ by over half.", "The gradient at Ni is less sure than the known error says. In our repeats of gradients over 0.3 × 10²¹ V/m² that passed our other checks, our DFT code's and VASP's sizes differed by over a quarter at 17 of 48 sites of Ni and 12 of 44 of Ir, against 4% of all others.", "The gradients are those of the magnetic state, whose order, uneven filling of the orbitals or slight distortion can give a site a gradient or an asymmetry that the structure's symmetry forbids. Where it makes a site's atoms differ, the largest is given. An NQR line leaves out the hyperfine field of that order, which would split it.", "The remaining notes are on the crystal's structure and ground state.", "r²SCAN can give a metal moments that are too large, or that the real one lacks, and can choose the wrong order."], "caution": "Some of these results are doubtful; see the notes after them.", "values": {"sites": {"Ni": {"Vzz_1e21_V_per_m2": 0.54, "asymmetry": 0.0, "Vzz_axis": "along ⟨100⟩", "isotope": "61Ni", "quadrupole_coupling_size_MHz": 2.1, "highest_NQR_line_MHz": 1.05}, "V": {"Vzz_1e21_V_per_m2": 0.0}, "Te": {"Vzz_1e21_V_per_m2": -15.6, "asymmetry": 0.0}}}, "structure": {"cell": {"a": 5.711}, "sites": [["Ni", "3c", 0, 0.5, 0.5], ["V", "1b", 0.5, 0.5, 0.5], ["Te", "4e", 0.2415, 0.2415, 0.2415]], "relaxed_in": "r²SCAN", "starting_structure": "a calculated one, made by putting other elements into a structure from the Materials Project or the Crystallography Open Database and relaxing it with the learned potential PET-OMat"}, "ground_state": {"method": "r²SCAN", "program": "our DFT code", "energy_above_hull_meV_per_atom": 57, "magnetic_order": "ferromagnetic"}, "notes_on_the_results": {"notes": ["At Ni, a coarser mesh of k-points changes the gradient by 7%.", "Among the atoms of Ni, Vzz lies along 3 different directions.", "By Löwdin's projections, Ni's d orbitals hold 8.90 electrons, and dxy + dx²−y² − (dxz + dyz)/2 − dz² is +0.12, with z along the axis of Vzz. These counts move charge from anions to cations, so they compare only between sites with like neighbours, and to about 0.03 electron. A positive imbalance makes Vzz more positive, but uneven p orbitals, which aren't counted, often outweigh it.", "At Te, a coarser mesh of k-points may change the gradient by up to a quarter, or by 0.04 × 10²¹ V/m² where it is small."]}, "run_times": {"this_property": ["Our DFT code, r²SCAN single point with electric field gradients, 2 runs (8 atoms, spin-polarised): 60 s (11×11×11 k-mesh) and 69 s (2,000 k-points) on 16 vCPUs (Intel Xeon).", "Our DFT code, r²SCAN single point (8 atoms, 432 k-points, spin-polarised): 2.5 min on 4 vCPUs (Intel Xeon).", "Together these used 44 vCPU-minutes."]}}